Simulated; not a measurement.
{"material": "amorphous Zr₀.₆Sc₀.₄O₁.₈ on 4H-SiC", "family": "amorphous insulators on GaN and silicon carbide", "design": {"channel": "4H-SiC", "host": "Zr", "guest": "Sc", "share": 0.4, "nitrogen": 0}, "what": "one cell of amorphous Zr₀.₆Sc₀.₄O₁.₈", "formula": "Sc14Zr21O63", "method": "Quenched from the melt with the learned potential PET-MAD, which also gave the vibrations, and relaxed with its cell in r²SCAN (our DFT code). The gap with vibrations is from one snapshot, so its difference from the gap at rest is noisy. A gap is at Γ. It passes over one filled level for every 20 anions, and up to as many empty ones that are spread over fewer than ten atoms. The optical permittivity is from r²SCAN in VASP.", "check_against_measurements": {"summary": "Barriers for holes were compared with 18 photoemission values from three groups, mostly of simple oxides on GaN. A change of insulator within one group's values was 0.63 eV off, against 1.03 eV for predicting no change, but among the metal oxides alone it was hardly better than predicting no change. Barriers for electrons failed the same check (1.6 eV off, no better than no change), and oxynitrides, the interface's own dipole and the other properties are unchecked.", "properties": {"barrier for holes": {"bar": "missed, with an error in a change of 0.63 eV, where 0.5 was allowed and predicting no change gives 1.03", "least_change_taken_as_resolved": "0.65 eV"}}, "failed": {"barrier for electrons": "an error in a change of 1.63 eV, against a bar of 0.50 and 1.60 for predicting no change"}}, "known_limit": "Against 12 measured cases on GaN and SiC, ten of this method's conduction edges were within about 0.8 eV, as often high as low. MgO's was about 3 eV too low, and that of an oxide of Al and Ti 1.5 eV too high. So a change in the barrier for electrons between insulators was no better than predicting none.", "caveats": ["By our own rule, a cell is partly crystallised if its cations' strongest Bragg peak is over half a perfect crystal's. Glassy ones have 0.15 to 0.4 of it, and some lie between.", "The hybrid's gaps of these glasses can miss those of real films by about 2 eV either way. Silica's is 9.9 eV against a measured 8.9 (Afanas'ev and Stesmans, 2000), and MgO's barriers on GaN are 2.3 eV for holes and 0.1 for electrons, against a measured 1.2 and 2.8 (Supardan and colleagues, 2019)."], "quench_ps": 14.1, "partly_crystallised": false, "density_g_cm3": 4.668, "optical_permittivity_zz": 4.374, "gap_ev": {"r2scan": 4.111, "hse06": 5.21, "dielectric_dependent_pbe0": 5.771, "dielectric_dependent_pbe0_with_vibrations": 5.663}, "cations": {"Sc": {"anions_around": 5.857, "median_bond_angstrom": 2.101}, "Zr": {"anions_around": 6.333, "median_bond_angstrom": 2.106}}, "largest_force_left_ev_angstrom": 0.022, "structure_from_learned_potential": {"lattice_angstrom": [[10.827, 0.0, 0.0], [0.0, 10.827, 0.0], [0.0, 0.0, 10.827]], "sites_fractional": [["O", 0.9734, 0.784, 0.9809], ["Sc", 0.031, 0.1156, 0.2199], ["Zr", 0.4423, 0.3266, 0.0232], ["Sc", 0.3384, 0.786, 0.3745], ["O", 0.2123, 0.1417, 0.6084], ["O", 0.6734, 0.7698, 0.6416], ["O", 0.2189, 0.9125, 0.5088], ["Sc", 0.7913, 0.2377, 0.3254], ["Sc", 0.6084, 0.3499, 0.7126], ["Zr", 0.7427, 0.9628, 0.2403], ["O", 0.8494, 0.931, 0.7973], ["O", 0.9777, 0.299, 0.9263], ["Zr", 0.2366, 0.0644, 0.9852], ["Zr", 0.5028, 0.0097, 0.9131], ["O", 0.9868, 0.8241, 0.3598], ["O", 0.9183, 0.3243, 0.4211], ["O", 0.6513, 0.5783, 0.1545], ["O", 0.2312, 0.6525, 0.45], ["Zr", 0.3653, 0.7394, 0.8445], ["O", 0.918, 0.5968, 0.4714], ["Zr", 0.5646, 0.9278, 0.6143], ["Sc", 0.8074, 0.629, 0.0585], ["O", 0.6185, 0.2897, 0.0752], ["O", 0.6982, 0.247, 0.5851], ["O", 0.2007, 0.3685, 0.676], ["Zr", 0.0743, 0.2809, 0.5398], ["O", 0.885, 0.0723, 0.351], ["O", 0.7622, 0.2975, 0.8113], ["O", 0.4824, 0.308, 0.8448], ["Zr", 0.0434, 0.796, 0.1755], ["O", 0.5005, 0.8627, 0.7893], ["O", 0.2473, 0.2461, 0.9103], ["Zr", 0.8927, 0.9559, 0.4972], ["O", 0.0018, 0.849, 0.6154], ["O", 0.6826, 0.5985, 0.4201], ["O", 0.637, 0.1113, 0.3106], ["Sc", 0.5599, 0.6382, 0.5683], ["O", 0.9394, 0.3851, 0.6387], ["O", 0.4486, 0.6587, 0.9931], ["O", 0.0926, 0.034, 0.859], ["O", 0.3608, 0.9599, 0.2991], ["Zr", 0.7885, 0.1193, 0.7321], ["O", 0.1323, 0.6141, 0.6624], ["O", 0.311, 0.4562, 0.9779], ["O", 0.1142, 0.9772, 0.1022], ["Sc", 0.7691, 0.7645, 0.7913], ["O", 0.1906, 0.3962, 0.4447], ["O", 0.3518, 0.0686, 0.8117], ["Sc", 0.5425, 0.2267, 0.4672], ["O", 0.2088, 0.8263, 0.7697], ["O", 0.6902, 0.7374, 0.9533], ["Zr", 0.2855, 0.5195, 0.5728], ["O", 0.466, 0.0677, 0.5321], ["O", 0.7393, 0.7851, 0.1875], ["O", 0.3585, 0.9081, 0.9819], ["O", 0.9678, 0.0992, 0.6146], ["O", 0.1645, 0.4629, 0.1661], ["O", 0.2171, 0.682, 0.9587], ["Sc", 0.2439, 0.327, 0.2821], ["O", 0.9342, 0.6459, 0.1934], ["O", 0.4433, 0.6831, 0.2403], ["O", 0.4139, 0.1377, 0.0514], ["O", 0.7512, 0.869, 0.4009], ["O", 0.4033, 0.6162, 0.701], ["Zr", 0.5683, 0.7454, 0.1064], ["Zr", 0.9103, 0.4419, 0.8127], ["Zr", 0.1398, 0.9702, 0.6697], ["Zr", 0.3286, 0.2436, 0.7333], ["O", 0.067, 0.5109, 0.8934], ["Sc", 0.4728, 0.0762, 0.221], ["Zr", 0.8005, 0.4541, 0.5063], ["O", 0.6628, 0.3655, 0.3747], ["Sc", 0.2937, 0.0702, 0.4395], ["O", 0.5851, 0.9531, 0.1095], ["Sc", 0.82, 0.6997, 0.3423], ["O", 0.2072, 0.7355, 0.2122], ["Sc", 0.5502, 0.512, 0.303], ["O", 0.476, 0.802, 0.5046], ["O", 0.4453, 0.5281, 0.4632], ["Zr", 0.9428, 0.9722, 0.954], ["O", 0.8864, 0.2357, 0.167], ["O", 0.6867, 0.5034, 0.6532], ["O", 0.4071, 0.4293, 0.1944], ["O", 0.8076, 0.4674, 0.9754], ["O", 0.1688, 0.2153, 0.1289], ["O", 0.6108, 0.071, 0.7708], ["Zr", 0.7909, 0.2798, 0.0107], ["O", 0.134, 0.1687, 0.3718], ["O", 0.7375, 0.0067, 0.5854], ["O", 0.3934, 0.2109, 0.3347], ["Zr", 0.3023, 0.5932, 0.1169], ["Zr", 0.1377, 0.3704, 0.0022], ["Sc", 0.0671, 0.7041, 0.5096], ["O", 0.8077, 0.1051, 0.9381], ["O", 0.8962, 0.6334, 0.7873], ["O", 0.8991, 0.9705, 0.141], ["O", 0.4492, 0.3184, 0.6057], ["Zr", 0.0792, 0.6864, 0.8293]]}, "structure_after_r2scan": {"lattice_angstrom": [[10.732, 0.097, -0.019], [0.097, 10.926, -0.047], [-0.019, -0.047, 10.779]], "sites_fractional": [["O", 0.9733, 0.7863, 0.9812], ["Sc", 0.0328, 0.1171, 0.2186], ["Zr", 0.4435, 0.3231, 0.024], ["Sc", 0.3361, 0.7858, 0.3749], ["O", 0.2054, 0.1411, 0.6107], ["O", 0.6769, 0.7735, 0.6318], ["O", 0.2146, 0.9154, 0.5065], ["Sc", 0.7891, 0.2355, 0.3261], ["Sc", 0.6062, 0.3562, 0.7142], ["Zr", 0.7463, 0.964, 0.2364], ["O", 0.8442, 0.9283, 0.7985], ["O", 0.9782, 0.3027, 0.927], ["Zr", 0.237, 0.0658, 0.9827], ["Zr", 0.506, 0.0038, 0.9156], ["O", 0.9855, 0.822, 0.3577], ["O", 0.9159, 0.3216, 0.4227], ["O", 0.6757, 0.5921, 0.1761], ["O", 0.2331, 0.6527, 0.4537], ["Zr", 0.365, 0.7418, 0.8494], ["O", 0.9163, 0.5933, 0.4587], ["Zr", 0.5602, 0.9294, 0.6162], ["Sc", 0.8273, 0.6373, 0.0429], ["O", 0.6204, 0.2944, 0.0804], ["O", 0.6924, 0.2436, 0.5907], ["O", 0.2023, 0.3674, 0.678], ["Zr", 0.0759, 0.284, 0.5397], ["O", 0.8836, 0.0688, 0.3526], ["O", 0.7623, 0.2995, 0.8106], ["O", 0.484, 0.3051, 0.8452], ["Zr", 0.0441, 0.798, 0.1759], ["O", 0.5083, 0.8564, 0.7925], ["O", 0.2489, 0.2463, 0.9082], ["Zr", 0.8855, 0.9478, 0.4952], ["O", 0.9981, 0.8429, 0.6132], ["O", 0.68, 0.5983, 0.4247], ["O", 0.6354, 0.1114, 0.3108], ["Sc", 0.5582, 0.6416, 0.5705], ["O", 0.9405, 0.3892, 0.6387], ["O", 0.4513, 0.6591, 0.9984], ["O", 0.092, 0.035, 0.8575], ["O", 0.3616, 0.9593, 0.3029], ["Zr", 0.7844, 0.1195, 0.728], ["O", 0.126, 0.6097, 0.6607], ["O", 0.314, 0.4554, 0.9786], ["O", 0.1199, 0.9789, 0.1023], ["Sc", 0.7608, 0.7669, 0.789], ["O", 0.1882, 0.3987, 0.4461], ["O", 0.3545, 0.0659, 0.8115], ["Sc", 0.539, 0.228, 0.4691], ["O", 0.2061, 0.8238, 0.7678], ["O", 0.6854, 0.7291, 0.9508], ["Zr", 0.2873, 0.5175, 0.5762], ["O", 0.46, 0.0741, 0.5393], ["O", 0.7611, 0.7942, 0.1666], ["O", 0.3567, 0.9077, 0.979], ["O", 0.9605, 0.0894, 0.6174], ["O", 0.1668, 0.4637, 0.1664], ["O", 0.2176, 0.68, 0.9581], ["Sc", 0.2423, 0.3281, 0.2823], ["O", 0.9463, 0.6433, 0.1861], ["O", 0.4481, 0.6803, 0.2433], ["O", 0.4178, 0.1351, 0.0513], ["O", 0.7462, 0.8624, 0.3902], ["O", 0.4034, 0.6173, 0.7044], ["Zr", 0.5779, 0.7412, 0.1103], ["Zr", 0.9064, 0.4432, 0.8139], ["Zr", 0.1322, 0.9684, 0.6678], ["Zr", 0.3303, 0.2391, 0.7314], ["O", 0.0647, 0.5122, 0.8956], ["Sc", 0.4713, 0.0737, 0.2232], ["Zr", 0.8014, 0.4568, 0.5055], ["O", 0.6615, 0.3648, 0.3801], ["Sc", 0.2904, 0.0706, 0.441], ["O", 0.583, 0.9478, 0.1111], ["Sc", 0.8102, 0.6896, 0.3246], ["O", 0.2106, 0.7363, 0.2131], ["Sc", 0.5517, 0.5125, 0.3069], ["O", 0.4704, 0.804, 0.5088], ["O", 0.4466, 0.529, 0.4655], ["Zr", 0.9426, 0.9735, 0.9516], ["O", 0.8864, 0.2359, 0.1686], ["O", 0.6893, 0.506, 0.6565], ["O", 0.4109, 0.4295, 0.1963], ["O", 0.8035, 0.4685, 0.9778], ["O", 0.1698, 0.2173, 0.1278], ["O", 0.609, 0.0666, 0.7728], ["Zr", 0.7928, 0.2828, 0.0104], ["O", 0.1338, 0.174, 0.3719], ["O", 0.7295, 0.0065, 0.5795], ["O", 0.3909, 0.2098, 0.3358], ["Zr", 0.3065, 0.5924, 0.1188], ["Zr", 0.1394, 0.3725, 0.0012], ["Sc", 0.0624, 0.6984, 0.5037], ["O", 0.8096, 0.1092, 0.9352], ["O", 0.8901, 0.6352, 0.8006], ["O", 0.904, 0.9793, 0.1384], ["O", 0.4456, 0.3252, 0.6056], ["Zr", 0.0787, 0.6844, 0.8277]]}, "run_times": ["r²SCAN and HSE06 on the channel's crystal in our DFT code (8 atoms): 8 s on 16 vCPUs (Intel Xeon).", "melt, quench and vibrations of the glass with PET-MAD, 6 runs (98 atoms): 1,811 to 2,428 s each on 4 vCPUs (AMD EPYC).", "r²SCAN relaxation of the glass in our DFT code, 6 runs (98 atoms): 125 to 551 s each on 16 vCPUs (AMD EPYC, Intel Xeon).", "levels of the glass in our DFT code, once with HSE06 and twice with dielectric-dependent PBE0, 6 runs (98 atoms): 196 to 336 s each on 16 vCPUs (AMD EPYC, Intel Xeon).", "melt and quench of the insulator on the channel with PET-MAD, 10 runs (278 atoms): 1,213 to 1,682 s each on 16 vCPUs (AMD EPYC).", "r²SCAN relaxation of the stack in our DFT code, 10 runs (374 atoms): 257 to 513 s each on 16 vCPUs (Intel Xeon)."]}